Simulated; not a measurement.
{"formula": "CdI2", "space_group": "P3m1", "property": "large polarons", "method": {"name": "r²SCAN+rVV10, by Fröhlich's model and Feynman's solution of it, from the band masses, the Born charges and the vibrations at Γ, with the response to a field in r²SCAN", "program": "dft", "known_error": "In our tests on six simple semiconductors and halides, the electrons' coupling lay within 20% of the value that follows from measurements in five (listed by Devreese, arXiv:cond-mat/0004497) and was half of it in CuCl (whose measured phonon we took from memory), and holes, edges of d or f bands and compounds of Pb, Bi or Po weren't tested."}, "notes": ["Spin–orbit coupling is left out. Where an edge is made of the levels of I, other than s levels, it can change that carrier's mass severalfold, and the other values change with the mass.", "Masses are in electron masses, at the polar phonons' energy from each band edge, and α is the Fröhlich coupling. The model leaves out short-range forces, which can trap a carrier whatever its α.", "Here k is in the reciprocal vectors of the cell that is given.", "The remaining notes are on the crystal's structure and ground state.", "The gap of a halide in r²SCAN+rVV10 is typically 25 to 35% too narrow, by our tests.", "With spin–orbit coupling a gap in r²SCAN+rVV10 is usually too narrow, so it needn't be nearer the real one than the gap without."], "caution": "Some of these results are doubtful; see the notes after them.", "structure": {"cell": {"a": 4.247, "c": 20.684}, "sites": [["Cd", "1a", 0, 0, 0], ["Cd", "1a", 0, 0, 0.3334], ["Cd", "1b", "1/3", "2/3", 0.6666], ["I", "1a", 0, 0, 0.5835], ["I", "1b", "1/3", "2/3", 0.2503], ["I", "1b", "1/3", "2/3", 0.9169], ["I", "1c", "2/3", "1/3", 0.0832], ["I", "1c", "2/3", "1/3", 0.4165], ["I", "1c", "2/3", "1/3", 0.7498]], "relaxed_in": "r²SCAN+rVV10", "starting_structure": "a calculated one from the Materials Project"}, "values": {"electron_frohlich_coupling": 2.19, "electron_polaron_binding_meV": 36, "electron_polaron_mass_m_e": 0.86, "hole_frohlich_coupling": 2.96, "hole_polaron_binding_meV": 49, "hole_polaron_mass_m_e": 2.1, "mean_longitudinal_polar_phonon_meV": 16}, "ground_state": {"method": "r²SCAN+rVV10", "program": "dft", "energy_above_hull_meV_per_atom": 0, "magnetic_order": "none"}, "notes_on_the_results": {"notes": ["ε∞ is 4.83 and ε₀ is 9.74, and 1/ε∞ − 1/ε₀, as a mean over directions, is 0.0992. The longitudinal polar modes that screen most lie between 13 and 18 meV.", "Electrons, at L: the conductivity mass is 0.52, and α uses ⟨√m⟩² = 0.58. Summed over the polar modes, α is 2.19, and with a mean phonon of 16 meV the length √(ħ/2mω) is 20.4 Å. The polaron is bound by 35.6 meV, and its mass is 0.86. With the band's anisotropy, the coupling adds to the polaron's mass, to first order, as α = 2.54 would in a round band. By direction and band, the masses run from about 0.31 to 1.4 or more, so one mass stands for them only roughly.", "Holes, at a point near k = (0, 0.13, 0.17): the conductivity mass is 0.84, and α uses ⟨√m⟩² = 1.1. Summed over the polar modes, α is 2.96, and with a mean phonon of 16 meV the length √(ħ/2mω) is 15.0 Å. The polaron is bound by 48.6 meV, and its mass is 2.1. With the band's anisotropy, the coupling adds to the polaron's mass, to first order, as α = 4.41 would in a round band. By direction and band, the masses run from about 0.29 to 4.3 or more, so one mass stands for them only roughly.", "Each band within 0.12 eV of an edge is calculated out to 0.4 Å⁻¹ from it, and interpolated smoothly between the calculated directions. The conductivity mass is from the carriers' mean squared speed in those bands, by Boltzmann's weights. Their kT is set to two fifths of the phonons' energy, so that a parabolic band's current would be carried at that energy.", "For the coupling and the range of masses, a band is taken as a parabola in each direction, which understates α and the polaron's mass where it flattens further out. Where it doesn't reach the phonons' energy, the parabola is fitted where it comes nearest to that, and is rough. In the coupling, a split-off band counts by its Boltzmann factor at 300 K, or is left out if it's over 0.04 eV away and flat in some direction. A polaron's mass is the conductivity mass times the factor that Feynman's whole solution gives for the ellipsoid that best fits its band.", "The lowest vibration at Γ, at 14 cm⁻¹, is too near zero to tell whether the crystal would distort."]}, "run_times": {"this_property": ["r²SCAN+rVV10 finite-difference Γ-point phonons with their ground state (9 atoms, 98 k-points): 1.8 min on 16 vCPUs (Intel Xeon).", "r²SCAN DFPT permittivity and Born charges with their ground state (9 atoms, 98 k-points, further k-points of its own for the field's response): 47 s on 16 vCPUs (AMD EPYC).", "r²SCAN+rVV10 single point with band energies, 2 runs (9 atoms, 36 k-points): 25 s (bands at 98 k-points) and 57 s (bands at 197 k-points) on 16 vCPUs (Intel Xeon).", "r²SCAN+rVV10 single point with band energies (9 atoms, 36 k-points, bands at 1 k-point): 14 s on 4 vCPUs (Intel Xeon).", "r²SCAN+rVV10 single point with band energies (9 atoms, 36 k-points, bands at 197 k-points): 2.8 min on 4 vCPUs (Intel Xeon).", "Together these used 75 vCPU-minutes."]}}